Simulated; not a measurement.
{"formula": "Nb2Co3Ir3", "space_group": "P-6m2", "property": "magnetic ground state among collinear orders", "method": {"name": "r²SCAN", "program": "dft", "known_error": "On metals of V to Ni other than oxides and halides in our tests, it told rightly whether a magnet has a net moment or is an antiferromagnet in 82 of 96, made strong magnets' net moments 14% too large on average, and gave moments to 13 of 22 that have no magnetic order. Its competing phases and elements may have used any of our builds. Put on one zero, their energies agreed within 0.13 meV per atom in nine of ten, but about one magnetic run in fifty ended in another state."}, "notes": ["The moments are spins alone, and a site's is that within a sphere whose radius is about 0.4 of its atom's shortest bond.", "A label such as Nb1 counts that element's sites, in the structure's order.", "The values with spin–orbit coupling rest on a further run, with no atom moved and the spins started along c. All the others leave it out.", "r²SCAN puts the magnetic metals Cr, Fe and Co too low in energy beside many of their compounds, so one that has been made can seem unstable, most of all where that element is among its competing phases.", "Plain r²SCAN's moments in the antiferromagnetic metals that we tested were about right where the measured ones are large, but 1 to 2 μB too high where those are about 2 μB or less. Plain r²SCAN also gives moments, small or large, to many metals that have no magnetic order."], "caution": "Some of these results are doubtful; see the notes after them.", "values": {"magnetic_order": "antiferromagnetic", "kind_of_order_is_decided_in_this_method": true, "net_moment_μB_per_formula_unit": 0.0, "site_moments_μB": {"Nb1": [0.04, -0.04], "Nb2": [0.11, -0.11], "Co": [1.57, -1.57], "Ir": [0.03, -0.03, 0.0]}, "with_spin_orbit": {"sizes_of_spin_moments_μB": {"Co": 1.57}}, "without_it_on_the_same_k_points": {"sizes_of_spin_moments_μB": {"Co": 1.58}}, "list_of_orders": [{"order": "the ground state's order (spins opposed in 2/3 of the Co–Co pairs at 2.64 Å, none at 2.78 Å and none at 4.32 Å)", "energy_meV_per_magnetic_atom": -64}, {"order": "spins opposed in none of the Co–Co pairs at 2.64 Å, none at 2.78 Å and all at 4.32 Å", "energy_meV_per_magnetic_atom": -41}, {"order": "spins opposed in 2/3 of the Co–Co pairs at 2.64 Å, 2/3 at 2.78 Å and none at 4.32 Å", "energy_meV_per_magnetic_atom": -41}, {"order": "spins opposed in none of the Co–Co pairs at 2.64 Å, 2/3 at 2.78 Å and all at 4.32 Å", "energy_meV_per_magnetic_atom": -4.9}, {"order": "parallel spins", "energy_meV_per_magnetic_atom": 0}]}, "structure": {"cell": {"a": 5.448, "c": 4.303}, "sites": [["Nb", "1a", 0, 0, 0], ["Nb", "1d", "1/3", "2/3", 0.5], ["Co", "3j", 0.4999, 0.5001, 0], ["Ir", "3k", 0.8279, 0.1721, 0.5]], "relaxed_in": "r²SCAN", "starting_structure": "a calculated one from the Open Quantum Materials Database"}, "ground_state": {"method": "r²SCAN", "program": "dft", "energy_above_hull_meV_per_atom": 9}, "notes_on_the_results": {"notes": ["By their coarse meshes of k-points, the list's energies can be several meV off.", "Spins are opposed in 1/3 of the Co–Co pairs at 2.72 Å. The spins form (100) layers 2.4 Å apart, two up and two down.", "This is the lowest state found from 11 collinear starts. The list's distances and energies, per Co, are from rougher runs with fewer k-points, on the structure relaxed from parallel spins. With the two compared states relaxed and with the full k-points, this state lies 77 meV per Co below parallel spins. The list leaves out further states, from +18.1 up.", "By our own fit to the orders' energies, the couplings compete. So a non-collinear order, which this search leaves out, is likely to be lower.", "In its magnetic order, a distortion strains the crystal by up to 0.3% and shifts atoms by up to 0.03 Å, which is averaged out in the structure that is given."]}}